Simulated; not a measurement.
{"property": "core-level binding energies and their shifts (XPS)", "surface": "hydroxylated monoclinic ZrO₂(-111), with 4.5 bridging OH per nm²", "species": "Pt(MeCp)Me3 (trimethyl(methylcyclopentadienyl)platinum), adsorbed whole. 1 of its C is bonded to 1 Zr of the surface.", "structure_from": "r²SCAN+rVV10 in our DFT code relaxed it, after a search with a learned potential. It's the lowest structure found in which the adsorbate stays whole, and its reactions, which may lead lower, weren't searched for. In that functional it lies at -0.93 eV from the clean slab and the free adsorbate.", "series": ["Core levels after adsorption of Pt(MeCp)Me3 on hydroxylated crystalline oxides, changing the oxide", "Core levels after adsorption of Pt(MeCp)Me3 on monoclinic ZrO₂(-111), changing how the surface is ended"], "slab": "The slab was cut from the bulk crystal, with 3 trilayers, of which the lowest is held. Water was split on it, at places that were sought with the learned potential PET-MAD and ranked in r²SCAN+rVV10. Its back has the same ending, which is held too. Here its cell has 28 H, 78 O, 36 Zr, Pt and 9 C in all, on 1.33 nm², which makes 0.75 of the added species per nm². Every OH bridges two Zr, whereas half of those on the like face of HfO₂ are terminal, so the two differ in their sites as well as their cation.", "definition": "A binding energy is the energy that takes one electron out of that atom's core shell, with the other electrons relaxed and the nuclei held, as in the main line of an X-ray photoelectron spectrum (XPS). It counts from the clean face's vacuum level, with the substrate's own lines held where they are on the clean face, as spectra are aligned in practice. A measured spectrum counts from the sample's Fermi level, and so lies several eV lower, so it's the distances between the lines here, the substrate's included, that compare with one. A shift is this line less the other, so that a positive one is a higher binding energy. Its initial-state part is the change in the depth of the shell's Kohn–Sham level without a hole, and its final-state part is the rest, which is negative where the hole is better screened. Satellites, multiplets and vibrations are left out.", "method": "Plane-wave PAW DFT in VASP 6.6.1, in r²SCAN, HSE06 and PBEsol, all on that one structure, with a cutoff of 450 eV, real-space projectors, Gaussian smearing of 0.05 eV, the Γ point, and the Coulomb kernel cut off across the vacuum. The PAW files are H, O, Zr_sv, Pt and C. Each energy is the difference of two self-consistent total energies, with and without the hole (ΔSCF). The hole is spherical and has no spin, and the rest of the core is frozen. The runs have no spin. The electron leaves the slab. Our own classical correction turns the thin slab, with a hole in every cell, into a thick solid with one hole. It treats the hole as a charge in a layered dielectric (after Komsa and Pasquarello, Phys. Rev. Lett. 110, 095505, 2013), whose permittivity is the slab's own answer to a field in r²SCAN. With a hole the bands' fillings are held, with few or no empty bands, so VASP's warnings of too few bands and of their order are expected. The energy is minimised until a step gains under 3 meV, or for at most 16 steps (twice, if those still gain over 30), in PBEsol from the ground state's orbitals, and then in each other functional from the last one's. That aims at the state which grows out of the ground state, though where the hole pulls an empty level down, electrons can drift into it. Charges are Bader's, from critic2, and count the hole's own. They're only a rough guide to a shift, since a hole makes its atom's basin swell, and the border between two atoms of one element moves easily. So a species' gain of Bader electrons overstates what the hole draws from the slab, most of all where its atom is bonded to the surface. A bond here is a distance within about 0.4 Å of the sum of two covalent radii.", "scale": "The calculation gives only differences, so each functional is made to match one measured line of each element, which no shift depends on: Pt 4f7/2 at 71.07 eV from the Fermi level in platinum (as given by NIST Technical Note 1289), with HSE06 made to match r²SCAN on Pt(MeCp)Me3 gas instead; C 1s at 290.84 eV in CH4 gas (as given by Wang and Chong, 2025); Zr 3d5/2 at 178.8 eV from the Fermi level in zirconium (as given by the X-Ray Data Booklet), with HSE06 made to match r²SCAN on ZrCl4 gas instead; O 1s at 539.9 eV in H2O gas (as given by Ozaki et al., 2016). ", "known_errors": "Our lab check was on OH, water and small molecules on oxides, half of them on TiO₂. r²SCAN missed 14 measured shifts between two lines of one element in one sample by 0.30 eV on average, or 11% of their mean size (HSE06 by 0.31 eV and PBEsol by 0.29 eV), and by 1.1 at most, and had the right sign in 14 of the 14 of 0.2 eV or more. It missed 4 distances between lines of unlike elements by 0.34 eV on average, or 0.16% (HSE06 by 0.26 eV and PBEsol by 0.53 eV), and by 0.5 at most. That met our own marks. It had no case like this one, with such a species on this sort of substrate, so these values' errors may be larger. A transition metal's own line in a compound is less sure: r²SCAN missed 6 measured shifts of Ti, Cr, Fe and Co between gases by 0.45 eV on average, or 18% (HSE06 by 0.30 eV). The scale of Pt and Zr is set in a metallic crystal, and carries over to other materials less well. On such scales r²SCAN's binding energies of gases were off from measurements by -0.1 to +0.1 eV for Sn, -1.2 to -0.3 eV for Ti, -1.1 to -0.3 eV for Cr, +0.3 to +0.4 eV for Fe and +0.2 to +0.9 eV for Co (at most 0.3%), and no other element was tested. A distance between such a line and another element's has that error too, and shifts between like compounds should be surer. On the molecules by which we chose the PAW files, r²SCAN's shifts differed on average from those of all-electron PySCF, whose whole core relaxes, by 0.03 eV for Pt (2%; 3 molecules; 0.05 eV in the final-state part alone), 0.05 eV for C (1%; 10 molecules; 0.03 eV in the final-state part alone), 0.05 eV for Zr (2%; 4 molecules; 0.05 eV in the final-state part alone) and 0.03 eV for O (2%; 8 molecules; 0.05 eV in the final-state part alone). In tests on a few insulators and semiconductors, a line moved by 0.03 eV on average and 0.16 at most with the holes twice as far apart, at the same coverage (21 holes, in PBEsol); by 0.03 eV on average and 0.10 at most with a thicker slab (9 holes, in PBEsol); by 0.01 eV on average and 0.08 at most with a finer k-mesh (15 holes, in PBEsol); by 0.03 eV on average and 0.13 at most with a cutoff of 600 eV and exact projectors (9 holes, in r²SCAN). Between our thin slabs of one compound, the distance of the substrate's own lines from each other varies by up to about 0.4 eV (0.7 in SrTiO₃). No shift of a surface species from a free molecule was checked against measurements, and such a one also has the error of the face's vacuum level. The lines are for this coverage, and include the field of the species in the other cells. In three PBEsol tests outside metals, a quarter of the coverage moved a line by 0.14 to 0.37 eV, or 14 to 27% of the species' change to the vacuum level. A line also depends on its structure: bonds 0.02 Å shorter moved one molecule's Hf 4f by 0.22 eV.", "substrate": {"about": "Its own lines are of a hole on one atom near the clean slab's middle, which is only 5 Å under its outermost atoms, moved by their initial-state shifts to the mean of that element's atoms there.", "binding_energy_eV": {"Zr 3d5/2": {"r²SCAN": 186.1, "HSE06": 186.12, "PBEsol": 185.78}, "O 1s": {"r²SCAN": 534.66, "HSE06": 534.63, "PBEsol": 534.83}}, "standard_deviation_of_those_atoms'_levels_in_r²SCAN_eV": {"Zr": 0.05, "O": 0.22}, "electronic_permittivity_in_the_slab's_middle_in_r²SCAN": 4.9, "change_of_the_vacuum_level_from_the_clean_face's_in_r²SCAN_eV": 0.01}, "lines": [{"line": "Pt 4f7/2", "atom": "Pt1", "which_is": "Pt in Pt(MeCp)Me3, bonded to 8 C", "atoms_like_it_with_itself": 1, "bond_lengths_ang": {"C": "2.05 to 2.37"}, "height_over_the_clean_face's_outermost_heavy_atom_ang": 3.5, "binding_energy_eV": {"r²SCAN": 78.37, "HSE06": 78.38, "PBEsol": 78.03}, "shifts": [{"from": "free Pt(MeCp)Me3's Pt bonded to 8 C", "eV": {"r²SCAN": -0.62, "HSE06": -0.61, "PBEsol": -0.68}, "initial-state_part_in_r²SCAN_eV": 0.26, "final-state_part_in_r²SCAN_eV": -0.88}], "in_r²SCAN": {"bader_charge_without_and_with_the_hole_e": [0.49, 0.45], "species'_gain_of_bader_electrons_with_the_hole": 0.09, "correction_for_the_hole's_images_already_included_eV": 3.06}}, {"line": "C 1s", "atom": "C2", "which_is": "C in Pt(MeCp)Me3, bonded to H, 2 C and Pt, and to Zr of the surface", "atoms_like_it_with_itself": 1, "bond_lengths_ang": {"H": [1.08], "C": [1.43, 1.44], "Pt": [2.33], "surface Zr": [2.87]}, "height_over_the_clean_face's_outermost_heavy_atom_ang": 1.2, "binding_energy_eV": {"r²SCAN": 289.19, "HSE06": 289.29, "PBEsol": 289.27}, "shifts": [{"from": "free Pt(MeCp)Me3's C bonded to H, 2 C and Pt (the one at 290.27 eV in r²SCAN, 1.41, 1.43 and 2.33 Å from its heavy neighbours)", "eV": {"r²SCAN": -1.07, "HSE06": -1.07, "PBEsol": -1.11}, "initial-state_part_in_r²SCAN_eV": 0.01, "final-state_part_in_r²SCAN_eV": -1.08}], "in_r²SCAN": {"bader_charge_without_and_with_the_hole_e": [-0.2, -1.29], "species'_gain_of_bader_electrons_with_the_hole": 0.09, "correction_for_the_hole's_images_already_included_eV": 2.91}}, {"line": "C 1s", "atom": "C3", "which_is": "C in Pt(MeCp)Me3, bonded to H, 2 C and Pt", "atoms_like_it_with_itself": 3, "bond_lengths_ang": {"H": [1.08], "C": [1.41, 1.44], "Pt": [2.33]}, "height_over_the_clean_face's_outermost_heavy_atom_ang": 1.7, "binding_energy_eV": {"r²SCAN": 289.39, "HSE06": 289.49, "PBEsol": 289.45}, "shifts": [{"from": "free Pt(MeCp)Me3's C bonded to H, 2 C and Pt (the one at 289.97 eV in r²SCAN, 1.43, 1.43 and 2.33 Å from its heavy neighbours)", "eV": {"r²SCAN": -0.58, "HSE06": -0.57, "PBEsol": -0.65}, "initial-state_part_in_r²SCAN_eV": 0.42, "final-state_part_in_r²SCAN_eV": -1.0}], "in_r²SCAN": {"bader_charge_without_and_with_the_hole_e": [-0.15, -1.23], "species'_gain_of_bader_electrons_with_the_hole": 0.08, "range_of_the_like_atoms'_initial-state_shifts_from_this_one_eV": [-0.12, 0.16], "correction_for_the_hole's_images_already_included_eV": 2.94}}, {"line": "C 1s", "atom": "C4", "which_is": "C in Pt(MeCp)Me3, bonded to 3 C and Pt", "atoms_like_it_with_itself": 1, "bond_lengths_ang": {"C": [1.41, 1.44, 1.49], "Pt": [2.37]}, "height_over_the_clean_face's_outermost_heavy_atom_ang": 2.3, "binding_energy_eV": {"r²SCAN": 289.76, "HSE06": 289.87, "PBEsol": 289.85}, "shifts": [{"from": "free Pt(MeCp)Me3's C bonded to 3 C and Pt", "eV": {"r²SCAN": -0.78, "HSE06": -0.77, "PBEsol": -0.83}, "initial-state_part_in_r²SCAN_eV": 0.2, "final-state_part_in_r²SCAN_eV": -0.98}], "in_r²SCAN": {"bader_charge_without_and_with_the_hole_e": [-0.07, -1.2], "species'_gain_of_bader_electrons_with_the_hole": 0.09, "correction_for_the_hole's_images_already_included_eV": 2.95}}, {"line": "C 1s", "atom": "C5", "which_is": "C in Pt(MeCp)Me3, bonded to 3 H and Pt", "atoms_like_it_with_itself": 3, "bond_lengths_ang": {"H": [1.09, 1.09, 1.09], "Pt": [2.06]}, "height_over_the_clean_face's_outermost_heavy_atom_ang": 4.2, "binding_energy_eV": {"r²SCAN": 288.7, "HSE06": 288.73, "PBEsol": 288.76}, "shifts": [{"from": "free Pt(MeCp)Me3's C bonded to 3 H and Pt", "eV": {"r²SCAN": -0.57, "HSE06": -0.57, "PBEsol": -0.63}, "initial-state_part_in_r²SCAN_eV": 0.26, "final-state_part_in_r²SCAN_eV": -0.83}], "in_r²SCAN": {"bader_charge_without_and_with_the_hole_e": [-0.11, -1.05], "species'_gain_of_bader_electrons_with_the_hole": 0.07, "range_of_the_like_atoms'_initial-state_shifts_from_this_one_eV": [-0.01, 0.08], "correction_for_the_hole's_images_already_included_eV": 3.07}}, {"line": "C 1s", "atom": "C6", "which_is": "C in Pt(MeCp)Me3, bonded to 3 H and C", "atoms_like_it_with_itself": 1, "bond_lengths_ang": {"H": [1.09, 1.09, 1.09], "C": [1.49]}, "height_over_the_clean_face's_outermost_heavy_atom_ang": 2.9, "binding_energy_eV": {"r²SCAN": 289.95, "HSE06": 289.98, "PBEsol": 289.89}, "shifts": [{"from": "free Pt(MeCp)Me3's C bonded to 3 H and C", "eV": {"r²SCAN": -0.86, "HSE06": -0.84, "PBEsol": -0.91}, "initial-state_part_in_r²SCAN_eV": 0.06, "final-state_part_in_r²SCAN_eV": -0.92}], "in_r²SCAN": {"bader_charge_without_and_with_the_hole_e": [-0.03, -1.13], "species'_gain_of_bader_electrons_with_the_hole": 0.07, "correction_for_the_hole's_images_already_included_eV": 2.97}}, {"line": "Zr 3d5/2", "atom": "Zr7", "which_is": "surface Zr bonded to 6 O, and to C of the species", "atoms_like_it_with_itself": 1, "bond_lengths_ang": {"O": [2.0, 2.05, 2.09, 2.1, 2.22, 2.32], "species C": [2.87]}, "height_over_the_clean_face's_outermost_heavy_atom_ang": -1.6, "binding_energy_eV": {"r²SCAN": 185.81, "HSE06": 185.83, "PBEsol": 185.51}, "shifts": [{"from": "the substrate's own line", "eV": {"r²SCAN": -0.3, "HSE06": -0.29, "PBEsol": -0.28}, "initial-state_part_in_r²SCAN_eV": -0.29, "final-state_part_in_r²SCAN_eV": -0.01}], "in_r²SCAN": {"bader_charge_without_and_with_the_hole_e": [2.62, 2.65], "correction_for_the_hole's_images_already_included_eV": 2.51}}], "agreement_of_the_functionals": {"shifts_whose_sign_they_agree_on": 7, "shifts_whose_sign_they_disagree_on": 0, "their_mean_span": "0.06 eV, or 8% of the shifts' mean size"}, "clean_face's_top_atoms'_binding_energies_in_r²SCAN_eV": ["Zr bonded to 7 O, 1.2 Å deep: 186.55", "Zr bonded to 6 O, 1.7 Å deep: 185.88", "Zr bonded to 7 O, 2.0 Å deep: 186.24"], "structure": {"about": "In Å, with z along the outward normal. The atoms with lines are numbered, and the rest of the species and the slab's nearest atoms follow.", "cell_ang": [[11.97, 0.0, 0.0], [-4.981, 11.115, 0.0], [0.0, 0.0, 27.0]], "atoms": ["Pt1 0.00 0.00 0.00", "C2 0.21 -0.02 -2.32", "C3 0.60 -1.32 -1.83", "C4 -0.54 -1.94 -1.25", "C5 1.86 0.58 0.65", "C6 -0.60 -3.31 -0.67", "Zr7 -0.22 -0.40 -5.13", "C -1.63 -1.01 -1.34", "C -1.17 0.16 -2.01", "H 1.58 -1.75 -1.91", "H -1.15 -3.33 0.27", "H 0.40 -3.71 -0.49", "H -1.11 -4.00 -1.36", "H -2.64 -1.20 -1.00", "H -1.72 1.06 -2.20", "H 0.86 0.73 -2.76", "C -0.23 -0.81 1.87", "H -1.26 -1.16 1.96", "H -0.04 -0.08 2.66", "H 0.45 -1.65 1.98", "C -0.66 1.76 0.84", "H -1.71 1.65 1.12", "H -0.56 2.55 0.09", "H -0.08 2.03 1.72", "H 2.16 1.47 0.11", "H 1.87 0.79 1.72", "H 2.57 -0.23 0.44", "O -0.27 -0.78 -7.10", "O -0.62 1.59 -4.84", "O 1.77 0.22 -5.30", "O -1.49 -1.93 -4.47", "O 1.04 -2.20 -4.75", "O -2.38 0.08 -5.85", "O 1.88 2.59 -3.79", "O -1.80 3.16 -3.52", "O -2.50 -4.23 -3.52", "H 3.38 0.22 -3.13", "H -2.95 -3.47 -3.14", "H -3.89 -0.48 -3.29", "H 1.74 -4.16 -3.29", "H 2.39 3.21 -3.26", "O 3.82 -0.54 -3.52", "H -2.26 3.91 -3.12", "O -4.42 -1.11 -3.79", "Zr -2.70 2.13 -5.24", "Zr 2.95 -1.58 -5.25", "Zr -2.03 0.20 -7.96", "Zr -3.29 -1.89 -5.54", "Zr -0.51 -3.83 -4.78", "O 1.23 -4.80 -3.79", "Zr 0.15 3.59 -4.79"]}, "run_times": ["the ground state of a slab in VASP, in PBEsol and then r²SCAN and then HSE06, with its answer to a field (152 atoms): 4,094 s on 16 vCPUs (AMD EPYC).", "a core hole of a slab in VASP, in PBEsol and then r²SCAN and then HSE06, 7 runs (152 atoms): 1,766 to 3,276 s each on 16 vCPUs (AMD EPYC, Intel Xeon)."]}